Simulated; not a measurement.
{"formula": "MnCoB", "space_group": "Pnma", "property": "magnetocrystalline anisotropy and orbital moments", "method": {"name": "r²SCAN with spin–orbit coupling, in the projected form, by second variation, summed by tetrahedra, without the spins' canting", "program": "dft", "known_error": "On 20 ferromagnetic metals in our tests, given their measured structures and orders, it had the measured easy direction for 16 and the anisotropy constant within a factor of two for 10, but another order can reverse its sign. r²SCAN has no unique form for spins that can tilt. On 60 random magnets with small cells, in the DFT code but with smearing, older PAW data and coarser k-meshes, the spin–orbit part in its multicollinear form, which we trust less, differed from the projected form's by a median of 21%, and had the other sign for 6."}, "notes": ["The anisotropy field is 2K/M, the magnetic hardness is √(K/μ₀M²), and the bound on the energy product is for a coercivity as large as that field.", "The anisotropy is for 0 K, and includes the dipolar energy. We haven't tested the orbital moments against measurements.", "The remaining notes are on the crystal's structure and ground state.", "r²SCAN puts the magnetic metals Cr, Fe and Co too low in energy beside many of their compounds, so one that has been made can seem unstable, most of all where that element is among its competing phases.", "r²SCAN can give a metal moments that are too large, or that the real one lacks, and can choose the wrong order.", "r²SCAN's large moments on Mn made several metals' volumes over 5% too large in our tests."], "structure": {"cell": {"a": 5.717, "b": 2.965, "c": 6.745}, "sites": [["Mn", "4c", 0.0292, 0.25, 0.1705], ["Co", "4c", 0.1498, 0.25, 0.5609], ["B", "4c", 0.2707, 0.25, 0.8617]], "relaxed_in": "r²SCAN", "starting_structure": "a calculated one from the Open Quantum Materials Database"}, "values": {"anisotropy_constant_MJ_per_m3": 1.28, "anisotropy_energy_meV_per_magnetic_atom": 0.11, "easy_axis": "b", "hard_axis": "c", "direction_is_clear_of_the_k_point_error": true, "anisotropy_field_T": 1.7, "magnetic_hardness_parameter": 0.69, "bound_on_the_energy_product_kJ_per_m3": 683, "spin_magnetisation_T": 1.85, "orbital_moments_μB": {"spins along b": {"Mn": 0.019, "Co": 0.055, "B": -0.001}, "spins along a": {"Mn": 0.013, "Co": 0.054, "B": -0.002}}}, "ground_state": {"method": "r²SCAN", "program": "dft", "energy_above_hull_meV_per_atom": 56, "magnetic_order": "ferromagnetic"}, "notes_on_the_results": {"notes": ["Spin–orbit coupling is added to the collinear state by second variation. In r²SCAN the spin moments within atomic spheres are Mn 3.12, Co 1.52, B −0.17 μB. The magnetic atoms are taken to be those of Mn and Co.", "The easiest direction is b. Spins along a cost 0.115 meV per magnetic atom more, and along c, the hardest, 0.144. The barrier between the first two is K = 1.28 MJ/m³, to within about 0.02 from the k-points and how they are summed.", "In meV per magnetic atom, the energy along a less that along b is made of +0.109 from spin–orbit coupling in second variation with smearing, +0.003 from removing the smearing and +0.003 from the dipolar fields between the atoms (without a sample's shape). Half the change in each element's spin–orbit energy is Mn +0.046, Co +0.061, B +0.000. That splits what two elements cause together equally between them, and would add up to the first part if second order were exact.", "Orbital moments are means over a site's atoms, projected on orthogonalised (Löwdin) atomic orbitals, in second variation, and positive where parallel to the atom's spin.", "The dipolar part is summed over the spin density of the run without spin–orbit coupling. It leaves out each atom's field on itself, taking an atom to be all the points that lie nearest to it. With touching spheres as the atoms, it would be +0.004 meV per magnetic atom, in place of +0.003.", "In its projected form, r²SCAN sees the spin density only along the direction that is being tested, so a tilt of the spins away from that direction has no exchange field. Symmetry lets the spins cant when they lie along some of these directions. The projected form leaves out the energy of that canting, which can exceed the whole anisotropy, and reverse its sign.", "The finest k-mesh has 3,744 points. The directions' energies are summed on it by tetrahedra, which have no smearing but converge more slowly with the k-mesh. The density, the spin and orbital moments and the elements' shares have a Gaussian smearing of 0.1 eV. The PAW data and the cutoff, of 561 eV, are the defaults of the DFT code.", "The remaining notes are on the crystal's structure and ground state.", "The crystal lies 56 meV per atom above another structure of this formula, one from Alexandria in space group Pmma."]}, "run_times": {"this_property": ["r²SCAN single point (12 atoms, 468 k-points, spin-polarised): 66 s on 4 vCPUs (Intel Xeon).", "NumPy and SciPy, dipolar sum over the spin density: 10 s on 4 vCPUs (Intel Xeon).", "r²SCAN single point with force-theorem magnetic anisotropy, continued from the converged state (12 atoms, 468 k-points, 3,744-point k-mesh for the non-self-consistent bands, spin-polarised): 14 min on 4 vCPUs (Intel Xeon).", "Together these used 60 vCPU-minutes."]}}